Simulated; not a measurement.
{"title": "H₂O breaking the Ge–Ge back bond of (*Ge)(*Si)Ge(OH)₂, on Si₀.₅Ge₀.₅(100)-(2×1), with one H on each dimer atom (after 1 H₂O), at site 5", "sort": "cleavage of a back bond", "process": "chemical etching, by neutral molecules or atoms in a vacuum, with no ions, light or solvent", "equation": "(*Ge)(*Si)Ge(OH)₂ + H₂O(g) → (*Si)Ge(OH)₃ + *GeH", "notation": "A star marks an atom that is bound to the rest of the solid, a dot a dangling bond, and (g) one molecule or atom in the gas.", "surface": "Si₀.₅Ge₀.₅(100)-(2×1), with one H on each dimer atom. On the reacting Ge atom, OH took the place of H. The surface had already been through (*Ge)(*Si)(*SiH)Ge(OH) + H₂O(g) → (*Ge)(*Si)Ge(OH)₂ + *SiH₂. Each earlier step gave the lowest such product that a search found, whatever its barrier.", "molecules": ["H₂O, water"], "series": [{"series": "A molecule breaks one of a surface atom's bonds (the etchant: H₂O; the surface: Si₀.₅Ge₀.₅(100)-(2×1), with one H on each dimer atom; the site: 5; the bond: to *Ge (a back bond); the atom's end groups: (OH)₂; the atom's bonds to the solid: 2; the earlier steps: 1 × H₂O)", "what_changes": "the proton's relay", "here": "none"}, {"series": "A molecule breaks one of a surface atom's bonds (the etchant: H₂O; the proton's relay: none; the surface: Si₀.₅Ge₀.₅(100)-(2×1), with one H on each dimer atom; the site: 5; the atom's end groups: (OH)₂; the atom's bonds to the solid: 2; the earlier steps: 1 × H₂O; the kind of bond: one to the solid)", "what_changes": "the bond", "here": "to *Ge (a back bond)"}, {"series": "A molecule breaks one of a surface atom's bonds (the etchant: H₂O; the proton's relay: none; the atom's end groups: (OH)₂; the atom's bonds to the solid: 2; the earlier steps: 1 × H₂O; the kind of bond: one to the solid)", "what_changes": "the surface and its site, and where an atom has unlike bonds the one that breaks", "here": "Si₀.₅Ge₀.₅(100)-(2×1), with one H on each dimer atom; site 5; (*Ge)(*Si)Ge(OH)₂; bond to *Ge (a back bond)"}, {"series": "A molecule breaks one of a surface atom's bonds (the etchant: H₂O; the proton's relay: none; the surface: Si₀.₅Ge₀.₅(100)-(2×1), with one H on each dimer atom; the site: 5; the atom's end groups at first: (OH); the kind of bond: one to the solid; the earlier steps' gas: H₂O)", "what_changes": "the number of earlier steps on that atom, and where an atom has unlike bonds the one that breaks", "here": "1, (*Ge)(*Si)Ge(OH)₂, bond to *Ge (a back bond)"}], "method": {"slab": "The slab was cut from the bulk crystal, with 7 atomic layers and an H-capped back. The lowest 2 layers and their H are held. For this record DFT relaxed all but the 32 held atoms of the slab's 84 (Ge₂₈Si₂₈H₂₆O₂), in a periodic cell of 11.07 by 11.07 Å at 90° (1.22 nm²) that is 25 Å high. The cell's sides and the held atoms' places were set beforehand, with our DFT code, another plane-wave PAW code.", "dft": "Plane-wave PAW DFT in VASP 6.6.1, with a cutoff of 500 eV, a 2×2 mesh of k-points shifted from Γ by 0.5 and 0.5 of a step, Gaussian smearing of 0.01 eV and a dipole correction. Each gas is one molecule in a box, at the same cutoff. The PAW datasets are VASP's Ge_GW, Ge_d, H_GW, O_GW_new and Si, whose projectors are applied in real space on slabs. Of an element's two, the one with the d shell as valence is for its atoms in the bonds that the search named, those that leave, those bound to N, O or F before the step, and a gas's. Structures were converged on r²SCAN+rVV10's own forces, to 0.03 eV/Å unless a doubt says otherwise, by our optimiser, in which a learned potential only chooses the next point. Each energy is then a single point from a fresh start, with its total moment held at a whole number. Where a closed shell on a slab had orbitals that polarise easily, or a narrow gap, a start with opposed moments was tried too, and a triplet if that won, if the gap was narrow or, in r²SCAN+rVV10, if one atom had filled and empty levels close together. A molecule with a small gap was tried at other total moments. Other methods began from r²SCAN+rVV10's moments, and on a slab kept an open shell's total. The lowest state is given, and that search can miss a lower one. The values in HSE06-D3(BJ), rev-vdW-DF2 and RPBE are such single points on r²SCAN+rVV10's structures, and not those methods' own minima or saddles. RPBE has no dispersion term, so can put a state that dispersion binds, as it does a large adsorbed molecule, far too high. Short launches in RPBE start each run, seed its spins, and print the charges of r²SCAN+rVV10's orbitals, which they then hold still. Their energies and forces, of which VASP can warn, aren't used. HSE06's exact exchange is on VASP's coarser grid (PRECFOCK = Fast), which by an estimate puts about 1% of such cases off by 0.02 to 0.05 eV, or over 10% of a small value.", "search": "Paths were searched with the potential PET-MAD (PET-MAD-S 1.6, learned from r²SCAN without spin), with D3(BJ) added. From 1 choice of reacting atoms it relaxed 106 poses with the bonds half made, tried to climb from 12 of them to saddles, and drove the bonds from 10 other starts, and found 21 paths, repeats included. 6 of the lowest paths were then tried in DFT. The record gives one that runs downhill from the gas if there is one, and otherwise the lowest, preferring those without side reactions. Each saddle has a negative curvature in DFT, and was followed down on both sides. A lower path, or another reaction altogether, may exist. Any barrier between the gas and the path's start wasn't searched for in DFT. Beside those counts, a second search from 27 new starts, with another learned potential, offered DFT two further paths. The path that is given came from it. The lowest product was also sought by a second search, from new starts.", "clusters": "A value “on a cluster” is the slab's in HSE06-D3(BJ), plus the named method's less HSE06-D3(BJ)'s on H16Ge4O3Si2, which is cut from each structure around the reacting atoms, with H on its 11 cut bonds. A gas is its own cluster. Those runs are PySCF's, all-electron and scalar-relativistic (X2C), with density fitting and no counterpoise correction. The functionals are in x2c-TZVPPall with added diffuse functions, and the VV10 and rVV10 terms are evaluated on densities that were converged without them. Whatever the cluster leaves out, such as most of a molecule's binding by dispersion, stays the hybrid's. As a test of the cut, the change from r²SCAN+rVV10 to HSE06-D3(BJ) in the barrier differs by 0.01 eV between cluster and slab, or 1% of that value. In six steps of deposition, ωB97M-V's values on a cluster lay a mean 0.07 eV (6%) from its values on the whole slab in our DFT code, mostly binding more, and 0.19 eV (25%) for one adsorption.", "zero_point_terms": "They are harmonic, from the vibrations of 14 atoms at and around the reacting bonds, with all the others held. DFT's are from central differences of 0.03 Å, which soften the turning of an X–H, so that a free H₂'s or HF's reads up to about 200i cm⁻¹. "}, "known_errors": ["Where 17 saddles from the same search were set against experiments, mostly for small molecules on silicon and metals, r²SCAN+rVV10's energy from the gas was off by 0.38 eV on average (70% of their mean size), and too low in 16. Against seven measured activation energies of eliminations from silanes, halodisilanes and germanes in the gas, r²SCAN+rVV10 with zero-point terms was off by 0.18 eV on average (8%), and missed our mark on the changes between like reactions (0.28 eV off, or about 100% of their mean size). On those molecules ωB97M-V (7%) and CCSD(T) (5%) met our marks. The highest step of one atom's removal didn't predict the measured activation energies of eight whole etches of Si and SiO₂, and missed our mark. Three of those, all by halogens or their atoms, had a stage for which no path to a stable product was found, and the other five were off by 0.8 eV on average (about 80%). These checks, and any counts of repeated searches, are from calculations in our DFT code, another code. The quickest 26 of 28 steps that were searched afresh in both codes had the same sort of outcome, though in one a search found only a part of the path. Their r²SCAN+rVV10 barriers and other energies differed by a mean 0.018 eV (under 2%), and by at most 0.05 eV but for two reaction energies (0.13 and 0.28 eV), whose searches probably found different products. The other 2 weren't compared.", "In a random 44 steps with a whole barrier, a harder search from another seed moved that by a mean 0.04 eV (3%), and lowered no highest saddle by over 0.05 eV, but in two it found only a barrier 0.3 or 0.5 eV (5 or 48%) higher. Of eight with a partial or stray path, it lowered one by 1.05 eV (75% of those barriers' mean). Of 11 with no barrier, it gave a saddle in one. ", "Energies are electronic ones, extrapolated to no smearing, with no zero-point, thermal or entropy terms and no spin–orbit coupling. They hold for this slab and coverage, and the slab's size wasn't varied for this case.", "A surface that earlier steps prepared may not be in its lowest form. "], "doubts": ["The alloy is one random arrangement, with each layer half Ge and every dimer Si–Ge, whereas Ge gathers at a real face."], "reacting_bonds": {"mechanism_searched": "The reacting Ge atom gains OH, and the Ge atom from which it parts gains H.", "site_and_mechanism": "directly", "bonds_to_form": ["Ge54–O85", "Ge46–H86"], "bonds_to_break": ["O85–H86", "Ge54–Ge46"]}, "outcome": "One saddle was found on the path.", "values": [{"quantity": "barrier", "definition": "The energy of the saddle less that of the adsorbed complex. The path itself starts 0.15 eV above the latter, and no barrier between those two was calculated.", "eV": {"r²SCAN+rVV10": 1.65, "HSE06-D3(BJ)": 1.78, "rev-vdW-DF2": 1.66, "RPBE": 1.74, "ωB97M-V on a cluster": 1.81}, "agreement": "The slab's 3 methods with dispersion span 0.13 eV, or 8% of r²SCAN+rVV10's value.", "zero_point_term_to_add_eV": {"r²SCAN+rVV10": -0.17}}, {"quantity": "saddle's energy from the gas", "definition": "The energy of the saddle less that of the reactants apart. It's negative where the saddle lies below the gas's level.", "eV": {"r²SCAN+rVV10": 1.13, "HSE06-D3(BJ)": 1.31, "rev-vdW-DF2": 1.18, "RPBE": 1.55, "ωB97M-V on a cluster": 1.35}, "agreement": "The slab's 3 methods with dispersion agree on the sign, and span 0.18 eV, or 16% of r²SCAN+rVV10's value. RPBE, without dispersion, has the same sign as r²SCAN+rVV10.", "zero_point_term_to_add_eV": {"r²SCAN+rVV10": -0.06}}, {"quantity": "reverse barrier", "definition": "The energy of the saddle less that of the path's end.", "eV": {"r²SCAN+rVV10": 0.9, "HSE06-D3(BJ)": 0.93, "rev-vdW-DF2": 0.83, "RPBE": 0.77, "ωB97M-V on a cluster": 1.12}, "agreement": "The slab's 3 methods with dispersion span 0.10 eV, or 11% of r²SCAN+rVV10's value.", "zero_point_term_to_add_eV": {"r²SCAN+rVV10": -0.05}}, {"quantity": "adsorption energy", "definition": "The energy of the adsorbed complex less that of the reactants apart. It's negative where the gas binds, before it reacts. Only places near the reacting sites were searched.", "eV": {"r²SCAN+rVV10": -0.52, "HSE06-D3(BJ)": -0.47, "rev-vdW-DF2": -0.48, "RPBE": -0.19, "ωB97M-V on a cluster": -0.46}, "agreement": "The slab's 3 methods with dispersion agree on the sign, and span 0.05 eV, or 10% of r²SCAN+rVV10's value. RPBE, without dispersion, has the same sign as r²SCAN+rVV10.", "zero_point_term_to_add_eV": {"r²SCAN+rVV10": 0.11}}, {"quantity": "reaction energy", "definition": "The energy of the path's end less that of the reactants apart. It's negative where the step releases energy. The product is the minimum in which this path ends, and may not be the lowest.", "eV": {"r²SCAN+rVV10": 0.23, "HSE06-D3(BJ)": 0.38, "rev-vdW-DF2": 0.35, "RPBE": 0.78, "ωB97M-V on a cluster": 0.24}, "agreement": "The slab's 3 methods with dispersion agree on the sign, and span 0.15 eV, or 65% of r²SCAN+rVV10's value. RPBE, without dispersion, has the same sign as r²SCAN+rVV10.", "zero_point_term_to_add_eV": {"r²SCAN+rVV10": 0.0}}], "rate_constants": {"about": "log₁₀ of rates in s⁻¹ over one saddle at one site, by harmonic transition-state theory. Each takes its method's energies, and r²SCAN+rVV10's quantum vibrations of the atoms that the zero-point terms cover, with those under 50 cm⁻¹ raised to that. The spread is that of the methods with dispersion. It isn't the whole error, since tunnelling, other paths, anharmonic motion and the other atoms' entropy are left out. None is given where a barrier is too low for the theory, or from a molecule that the method binds by under 3kT. They haven't been checked against measurements, and aren't rates of growth or etching.", "tables": [{"of": "From the gas over the saddle. It's for a free site and an ideal gas at 1 Torr, and holds while adsorbed molecules mostly desorb again. None is given where they would mostly fill the site.", "rates": [{"celsius": 25, "log10_per_second": {"r²SCAN+rVV10": -15.7, "HSE06-D3(BJ)": -18.6, "rev-vdW-DF2": -16.4, "RPBE": -22.7, "ωB97M-V on a cluster": -19.4}, "spread_in_decades": 3.7}, {"celsius": 250, "log10_per_second": {"r²SCAN+rVV10": -8.0, "HSE06-D3(BJ)": -9.7, "rev-vdW-DF2": -8.4, "RPBE": -12.0, "ωB97M-V on a cluster": -10.1}, "spread_in_decades": 2.1}, {"celsius": 600, "log10_per_second": {"r²SCAN+rVV10": -3.8, "HSE06-D3(BJ)": -4.8, "rev-vdW-DF2": -4.0, "RPBE": -6.2, "ωB97M-V on a cluster": -5.0}, "spread_in_decades": 1.2}]}, {"of": "From the adsorbed complex over the saddle. The molecule can desorb instead, so this doesn't rank gases by how readily they react.", "rates": [{"celsius": 25, "log10_per_second": {"r²SCAN+rVV10": -12.8, "HSE06-D3(BJ)": -15.0, "rev-vdW-DF2": -12.9, "RPBE": -14.4, "ωB97M-V on a cluster": -15.5}, "spread_in_decades": 2.7}, {"celsius": 250, "log10_per_second": {"r²SCAN+rVV10": -1.9, "HSE06-D3(BJ)": -3.2, "rev-vdW-DF2": -2.0, "RPBE": null, "ωB97M-V on a cluster": -3.5}, "spread_in_decades": 1.6}, {"celsius": 600, "log10_per_second": {"r²SCAN+rVV10": 3.9, "HSE06-D3(BJ)": 3.1, "rev-vdW-DF2": 3.8, "RPBE": null, "ωB97M-V on a cluster": 2.9}, "spread_in_decades": 1.0}]}, {"of": "Backwards from the path's end over the saddle.", "rates": [{"celsius": 25, "log10_per_second": {"r²SCAN+rVV10": -1.7, "HSE06-D3(BJ)": -2.2, "rev-vdW-DF2": -0.5, "RPBE": 0.4, "ωB97M-V on a cluster": -5.4}, "spread_in_decades": 4.9}, {"celsius": 250, "log10_per_second": {"r²SCAN+rVV10": 4.5, "HSE06-D3(BJ)": 4.2, "rev-vdW-DF2": 5.2, "RPBE": 5.7, "ωB97M-V on a cluster": 2.4}, "spread_in_decades": 2.8}, {"celsius": 600, "log10_per_second": {"r²SCAN+rVV10": 7.8, "HSE06-D3(BJ)": 7.6, "rev-vdW-DF2": 8.2, "RPBE": 8.5, "ωB97M-V on a cluster": 6.6}, "spread_in_decades": 1.6}]}]}, "notes": ["A separate search over sites and conformers found no product of this equation alone that lies more than 0.05 eV below this path's."], "states": {"about": "All of these are r²SCAN+rVV10's, unless a key names another method. An atom's number is its place in the cell, and a bonded neighbour is any atom within about 1.3 times the sum of the covalent radii, which at a saddle can be a mere contact. Energies count from the surface before the step, with any arriving gas far away. An imaginary wavenumber is from DFT's curvature along a direction that the optimiser's model gave, so its size is roughly a lower limit. Stiff vibrations are the harmonic ones above 1300 cm⁻¹, of the atoms around the reacting bonds alone. A slab's gap and edges are those of the whole thin slab at its k-points, surface states and underside included, so they aren't the material's own. Those points omit Γ, so they can overstate even the slab's gap, and serve only to compare states. Where a molecule has no bound empty level, its LUMO is a state of its box. The dipole is the whole cell's, and is positive where its positive end is on top. Bader's charges are left out where their basins were doubtful, and on a slab with covalent bonds between like atoms, where their signs can mislead. Hirshfeld's are on another scale, and are usually several times smaller. ", "in_order": [{"state": "the surface before the step", "is": "a minimum", "lengths_Å": {"Ge54–Ge46": 2.44}, "stiff_vibrations_per_cm": [2167, 3718, 3776], "bonded_neighbours_Å": {"Ge46": "Si53 2.38, Ge38 2.43, Ge54 2.44, Ge33 2.46", "Ge54": "O82 1.79, O80 1.80, Si43 2.40, Ge46 2.44"}, "hirshfeld_charges_e": {"Ge46": -0.02, "Ge54": 0.3}, "gap_eV": {"r²SCAN+rVV10": 1.7, "HSE06-D3(BJ)": 2.09}, "band_edges_from_the_vacuum_eV": {"r²SCAN+rVV10": {"highest_filled": -5.07, "lowest_empty": -3.37}, "HSE06-D3(BJ)": {"highest_filled": -5.3, "lowest_empty": -3.21}}, "dipole_e_Å": -0.03}, {"state": "the arriving gas", "is": "a molecule of H₂O", "lengths_Å": {"O85–H86": 0.96}, "stiff_vibrations_per_cm": [1629, 3778, 3882], "bonded_neighbours_Å": {"O85": "H86 0.96, H87 0.96", "H86": "O85 0.96"}, "hirshfeld_charges_e": {"O85": -0.31, "H86": 0.15}, "homo_lumo_gap_eV": {"r²SCAN+rVV10": 7.19, "HSE06-D3(BJ)": 7.95}}, {"state": "the adsorbed complex", "is": "a minimum off the path, the lowest that was found with the gas whole, which may lie at another site", "energy_eV": -0.52, "lengths_Å": {"O85–H86": 0.96, "O85–H81": 1.83, "H87–O82": 1.9}, "stiff_vibrations_per_cm": [1628, 2138, 3416, 3566, 3691, 3826], "bonded_neighbours_Å": {"H81": "O80 0.98", "O82": "H84 0.97, Ge54 1.81", "O85": "H86 0.96, H87 0.98", "H86": "O85 0.96", "H87": "O85 0.98"}, "hirshfeld_charges_e": {"H81": 0.1, "O82": -0.29, "O85": -0.26, "H86": 0.15, "H87": 0.12}, "gap_eV": {"r²SCAN+rVV10": 1.7, "HSE06-D3(BJ)": 2.1}, "dipole_e_Å": -0.14}, {"state": "the path's start", "is": "a minimum", "energy_eV": -0.37, "lengths_Å": {"Ge54–O85": 3.49, "Ge46–H86": 4.23, "O85–H86": 0.96, "Ge54–Ge46": 2.44}}, {"state": "the saddle", "is": "a saddle", "energy_eV": 1.13, "lengths_Å": {"Ge54–O85": 1.88, "Ge46–H86": 1.81, "O85–H86": 1.19, "Ge54–Ge46": 3.78}, "angles_deg": {"H86–O85–Ge54": 99, "Ge46–Ge54–O85": 51, "O85–H86–Ge46": 179, "Ge54–Ge46–H86": 29}, "imaginary_wavenumber_per_cm": 582, "stiff_vibrations_per_cm": [1341, 2147, 3579, 3712, 3790], "bonded_neighbours_Å": {"Ge46": "H86 1.81, Si53 2.38, Ge38 2.43, Ge33 2.44", "Ge54": "O82 1.76, O80 1.77, O85 1.88, Si43 2.39", "O85": "H87 0.98, H86 1.19, Ge54 1.88", "H86": "O85 1.19, Ge46 1.81"}, "hirshfeld_charges_e": {"Ge46": -0.07, "Ge54": 0.45, "O85": -0.18, "H86": 0.03}, "gap_eV": {"r²SCAN+rVV10": 1.55, "HSE06-D3(BJ)": 1.94}, "dipole_e_Å": -0.14}, {"state": "the path's end", "is": "a minimum", "energy_eV": 0.23, "lengths_Å": {"Ge54–O85": 1.79, "Ge46–H86": 1.54, "O85–H86": 2.41, "Ge54–Ge46": 3.68}, "stiff_vibrations_per_cm": [2035, 2173, 3725, 3726, 3787], "bonded_neighbours_Å": {"Ge46": "H86 1.54, Si53 2.36, Ge38 2.41, Ge33 2.44", "Ge54": "O82 1.78, O80 1.79, O85 1.79, Si43 2.40", "O85": "H87 0.97, Ge54 1.79", "H86": "Ge46 1.54"}, "hirshfeld_charges_e": {"Ge46": 0.05, "Ge54": 0.43, "O85": -0.29, "H86": -0.08}, "gap_eV": {"r²SCAN+rVV10": 1.81, "HSE06-D3(BJ)": 2.21}, "dipole_e_Å": -0.13}]}, "structures": {"about": "Positions in Å of the reacting groups and the atoms that hold them, with the vacuum along +z. The minima and saddles are r²SCAN+rVV10's. The slab is periodic in its plane, so two bonded atoms may be printed a cell apart.", "the path's start": "Ge33 2.72 5.45 12.63; Ge38 0.04 8.36 12.45; Si43 4.16 9.78 13.79; Ge46 1.28 6.93 13.98; Si53 -0.57 6.05 15.20; Ge54 2.87 8.34 15.19; O80 4.09 7.18 15.88; O82 2.38 9.04 16.75; O85 2.39 5.13 16.49; H86 2.67 4.52 17.17; H87 3.10 5.81 16.44", "the saddle": "Ge33 2.64 5.50 12.59; Ge38 0.05 8.35 12.47; Si43 4.22 9.82 13.88; Ge46 1.38 7.02 14.02; Si53 -0.51 6.06 15.09; Ge54 3.94 8.91 16.07; O80 5.53 8.45 16.72; O82 3.14 9.83 17.34; O85 3.24 7.19 16.36; H86 2.51 7.13 15.42; H87 3.94 6.51 16.31", "the path's end": "Ge33 2.74 5.50 12.62; Ge38 -0.05 8.35 12.36; Si43 4.23 9.77 13.90; Ge46 1.23 6.96 13.87; Si53 -0.54 6.07 15.16; Ge54 3.89 8.49 15.90; O80 5.54 8.34 16.60; O82 3.00 9.27 17.23; O85 3.49 6.74 15.85; H86 1.93 8.11 14.63; H87 3.99 6.32 16.57"}, "run_times": ["relaxations with the learned potential PET-MAD and D3(BJ), 2 runs (81 to 84 atoms): 46 to 292 s each on 8 vCPUs (AMD EPYC).", "search for the lowest product with the learned potential PET-MAD and D3(BJ), 2 runs (84 to 87 atoms): 373 to 473 s each on 16 vCPUs (AMD EPYC).", "search for the step's paths with the learned potential PET-MAD and D3(BJ) (87 atoms): 1,817 s on 16 vCPUs (AMD EPYC).", "starts for a second search with the learned potential PET-MAD and D3(BJ) (87 atoms): 316 s on 8 vCPUs (AMD EPYC).", "searches for saddles and their ends with a learned potential, and not DFT (87 atoms): 56 s on one shared H100.", "single points on a second search's paths with the learned potential PET-MAD and D3(BJ) (87 atoms): 78 s on 4 vCPUs (Intel Xeon).", "first guesses at the step's saddles with the learned potential PET-MAD and D3(BJ) (87 atoms): 229 s on 16 vCPUs (AMD EPYC).", "relaxations with a learned potential, and not DFT (87 atoms): 46 s on one shared H100.", "checks of the proposed structures with the learned potential PET-MAD and D3(BJ) (87 atoms): 22 s on 8 vCPUs (AMD EPYC).", "single points of a molecule or a capped cluster in HSE06-D3(BJ), ωB97M-V, r²SCAN+rVV10, in a triple-zeta basis, in PySCF, 4 runs (22 to 25 atoms): 182 to 224 s each on 16 vCPUs (AMD EPYC, Intel Xeon).", "single points of a molecule or a capped cluster in HSE06-D3(BJ), ωB97M-V, r²SCAN+rVV10, in a triple-zeta basis, in PySCF (3 atoms): 12 s on 8 vCPUs (AMD EPYC)."]}